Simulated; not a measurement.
{"title": "A matched pair for the selective deposition of HfO₂: Hf(MeCp)₂Me(OMe), with hexyne as the inhibitor, on Cu(111) and on HfO₂", "precursor": "Hf(MeCp)₂Me(OMe) [methoxo(methyl)bis(methylcyclopentadienyl)hafnium]", "inhibitor": "hexyne [3-hexyne]", "co-reactant": "H₂O [water]", "series": ["Selective deposition: each precursor, after hexyne [3-hexyne], on two surfaces. The first is bare Cu(111), and the second is amorphous HfO₂ with 6.7 OH per nm²", "Selective deposition: Hf(MeCp)₂Me(OMe) [methoxo(methyl)bis(methylcyclopentadienyl)hafnium], after each inhibitor, on two surfaces. The first is bare Cu(111), and the second is amorphous HfO₂ with 6.7 OH per nm²"], "method": "Plane-wave PAW DFT, on periodic slabs. Learned potentials quenched any glass and proposed the poses and paths, and r²SCAN+rVV10 refined the lowest, so it gives the structures, bond lengths and charges. The other functionals' energies are single points on those structures, with hybrids only where the slab has a gap. A lower pose or path may exist, and only a few sorts of first reaction were searched. On a layer those were up to three sorts at what is left of the surface, and one attack on the inhibitor.", "known_errors": "Such calculations failed our test of whether they predict a measured selectivity. A kinetic rule, which we fixed beforehand, turned their energies into a call of growth on one surface, on the other, or with no selectivity. It was right for 22 of 50 published cases (44%), where always saying “no selectivity” is right for 25. Of the 25 selective cases it got 6 and had 3 backwards, and it called 9 of the other 25 selective. Where all the functionals agreed it was right for 19 of 38. On 24 further cases it got 11, as does that same guess. This tests the slabs, the energies and that rule together, and says nothing of any one energy's accuracy. The simpler comparisons of rates that are given here weren't tested themselves, and neither they nor the methods' agreement should be read as a forecast of whether or where a film grows. Each surface is one small, ideal patch, which is taken to stay as it is. A rate is that of the most reactive site that was found, however scarce, so a face with few such sites can seem as reactive as one with many. Steps, grain boundaries, dirt, later reactions, the precursor's decomposition in the gas and the growth of nuclei are left out, so a ratio of first steps' rates isn't a film's selectivity. This method's transition states missed our check against measurements: r²SCAN+rVV10 put 18 of 19, mostly of small molecules on silicon and metals, lower against the gas than experiments do, and was off by 0.38 eV on average (76% of their mean size, or 3.7 decades in a rate at 250 °C), and rev-vdW-DF2 by 0.30 eV (59%). A second check judged r²SCAN+rVV10's mean errors by pass marks that we fixed beforehand. Its measurements are mostly of small molecules, and its desorptions mostly of weakly bound ones, near 200 K. The 55 free-energy barriers to desorption from metals were 22% off, mostly too high, which passes, but is no better than guessing one value for all (rev-vdW-DF2 was 30% off, mostly too low, and misses). Without Au and Ag r²SCAN+rVV10's error is 32%, which would miss. The 31 on bare oxides and graphite were 18% off, which passes (rev-vdW-DF2 was 29% off, and misses). The 20 prefactors of desorption were 1.5 decades off, mostly too high, which only just passes, but is no better than guessing one value for all. The 16 free-energy barriers to a first reaction on metals were 26% off, mostly too low, which misses (rev-vdW-DF2 was 26% off, mostly too low, and misses). The 14 free-energy barriers to a layer's decomposition on metals were 51% off, mostly too high, which misses, and is no better than guessing one value for all (rev-vdW-DF2 was 50% off, and misses). The worst was four times too high, in a perfect layer that left its fragments no free site, and 3 more layers gave no value. The 10 chances that a precursor reacts at a collision were 4.2 decades off, too high in 8, which misses, and is no better than guessing one value for all (rev-vdW-DF2 was 4.0 decades off, too high in 8, and misses). About half of those references are our estimates from the dose that saturates a face, whereas the calculation is for its best site. The 12 chances that H₂ or CH₄ reacts at a collision with a metal were 1.6 decades off, too high in 12, which passes (rev-vdW-DF2 was 1.0 decades off, too high in 10, and passes). The 43 full layers' densities were 27% off, which misses. On metals the outcome was right for 42 of 43 molecules that react on heating, and 18 of 27 that leave whole, which misses. Another 5 of its slowest cases hadn't ended. No rate was checked for a precursor of Mo, Ru or Hf, on a native oxide, or for any precursor on a layer.", "definitions": "Energies are electronic ones, in eV, with no zero-point term. A binding energy, a top and a reaction energy count from the surface and the molecule apart, and are negative where they lie lower. A reaction's top is its highest saddle, or what stands in for one, and its products may lie higher still. Its barrier is that top above the whole molecule's bound state, as it's given. No barrier was searched between that state and the gas or a path's start, so the desorption barrier is taken as the binding's size. A reaction's values are those of the site where its path was followed, and its product may lie lower at another. A table of the fastest reaction's rates takes each method's own fastest at each temperature. But on a layer each reaction's way in from the gas was followed too, and gives the top where it's the harder step. A layer's loss counts from the intact layer, with any co-reactant apart. It's that of one of the better-held molecules, so a weaker one may go sooner, and the last ones later. A method that has no value for it is given r²SCAN+rVV10's in the fates. Those and the uptakes are a freshly dosed layer's, before any co-reactant. A star marks what is bound to the surface, and ·H a molecule or ligand that has taken up a hydrogen.", "rates": {"about": "Rates are by transition-state theory, from each named method's energies on r²SCAN+rVV10's structures, with a value for each temperature. The spread is the range of the methods' logarithms. rev-vdW-DF2 and optB88-vdW are close kin, so their agreement shows little. Gases are ideal, with their translation, rigid rotation, symmetry number and spin. Calculated vibrations are r²SCAN+rVV10's harmonic ones, of the whole molecule and of the surface's light atoms that it engages. A small imaginary one counts as real, and any under 50 cm⁻¹ is raised to that. Estimated vibrations come from a rule of ours, which turns a gas's rigid motions into soft vibrations and is fitted to calculated ones, so their prefactors are only typical ones. On 919 calculated states, most of them outside that fit, it misses the free energy's thermal part by 12% on average (about 13-fold in a rate at 280 °C), and by far more with bulky ligands, so it's shifted to match a like calculated state where there is one. For a bulky precursor that is bonded or reacting on an insulator's layer, that shift instead comes from fits of ours to how tightly its structure is held, made on about 4,000 calculated states. With each face left out in turn, they miss those states' thermal part by 5% on average (about threefold in a rate at 250 °C). They're less sure in the most crowded states, and at a top that is no saddle. On a conductor's layer the same fits are used, and are less sure, since they were made on insulators. They're corrected there by half of their mean miss on the clean face, for that precursor or else for others. Every site is taken to cover 0.2 nm², to match the calculated one, to ignore its neighbours and to trap each molecule that strikes it while it's empty. Desorption follows from that by detailed balance. “At once” marks a constant over kT/h, about 10¹³ s⁻¹, where this theory fails and no spread is given. A reaction's rate is how fast an unreacted site is converted for good, if that were its only reaction. A product can fall back until its by-product leaves, or until a further step uses it up, which is assumed to take a second. Only the time that a site spends unreacted is counted, so a rate can exceed that step's. A layer's group that leaves as a molecule counts as lost only once it's in the gas. An H atom that splits off an arriving molecule on a metal is assumed not to return. The rate includes the wait for a molecule, so it can't exceed the collisions, and methods that all reach that limit may still differ on the barrier. Tunnelling, other conformers and a weakly bound molecule's free gliding are left out, so the spread isn't the whole error. These are single steps on an ideal face, and not rates of growth.", "celsius": [150, 250, 350], "pressures_Pa": {"precursor": 10, "inhibitor": 100, "co-reactant": 100}}, "surfaces": {"Cu(111)": {"is": "bare Cu(111)", "work_function_eV": {"r²SCAN+rVV10": 4.94}}, "HfO₂": {"is": "amorphous HfO₂ with 6.7 OH per nm²", "note": "This is one patch of 1.2 nm² of one glass, whose sites differ from each other and from other patches'.", "slab's_band_edges_from_the_vacuum_eV": {"r²SCAN+rVV10": {"highest_filled": -5.69, "lowest_empty": -1.4}, "HSE06-D3(BJ)": {"highest_filled": -6.39, "lowest_empty": -1.07}}}}, "precursor_on_the_clean_surfaces": {"Cu(111)": {"cell": "1.48 nm², 108 atoms before the gas, 3×3 k-points and 540 eV", "whole_molecule": {"held_by": "no bond or hydrogen bond, going by distances", "shortest_distances_Å": {"its H to the face's Cu": 1.98}, "bader_charge_of_the_bound_molecule_e": 0.03, "binding_energy_eV": {"r²SCAN+rVV10": -1.19, "rev-vdW-DF2": -0.87, "optB88-vdW": -1.08, "spread": "0.32 eV (27%)"}, "vibrations": "calculated", "desorption": {"log10_prefactor_per_second_at_250_C": 18.1, "log10_rate_constant_per_second": {"r²SCAN+rVV10": [4.6, 7.2, 9.0], "rev-vdW-DF2": [8.3, 10.2, 11.5], "optB88-vdW": [5.9, 8.3, 9.8], "spread": [3.7, 3.0, 2.5]}}}, "fastest_reaction_by_r²SCAN+rVV10_at_250_C": {"equation": "Hf(MeCp)₂Me(OMe) → C₁₄H₁₉HfO* + H*, by C–H scission", "doubts": ["Some of these results are doubtful; see the notes after them."], "sort": "scission of one of its C–H bonds", "lengths_at_its_top_Å": {"C–H, parting": 1.7}, "bader_charge_of_the_gas's_atoms_at_its_end_e": -0.62, "reaction_energy_eV": {"r²SCAN+rVV10": -1.23, "rev-vdW-DF2": -0.53, "optB88-vdW": -0.6, "spread": "0.70 eV (57%)"}, "vibrations": "calculated", "log10_prefactor_per_second_at_250_C": 10.9, "notes_on_the_results": {"doubts": ["By r²SCAN+rVV10 at 250 °C its H could return within a second, so its rate holds only if that H is carried off.", "Its reaction energy is that of a lower form of the product, to which no way was calculated."]}}, "other_reactions": [{"equation": "Hf(MeCp)₂Me(OMe) → Hf(MeCp)₂(OMe)* + Me*", "doubts": ["Some of these results are doubtful; see the notes after them."], "notes_on_the_results": {"doubts": ["Its top is a constrained structure, and no saddle.", "At 250 °C its product mostly falls back."]}}]}}, "inhibitor_on_the_clean_surfaces": {"Cu(111)": {"cell": "0.88 nm², 64 atoms before the gas, 4×4 k-points and 510 eV", "whole_molecule": {"held_by": "6 bonds between its C and the face's Cu", "shortest_distances_Å": {"its C to the face's Cu": 2.06}, "its_most_stretched_bond": "C–C, by 14%", "bader_charge_of_the_bound_molecule_e": -0.64, "binding_energy_eV": {"r²SCAN+rVV10": -1.9, "rev-vdW-DF2": -1.41, "optB88-vdW": -1.36, "spread": "0.54 eV (28%)"}, "vibrations": "calculated", "desorption": {"log10_prefactor_per_second_at_250_C": 18.7, "log10_rate_constant_per_second": {"r²SCAN+rVV10": [-3.5, 0.7, 3.6], "rev-vdW-DF2": [2.3, 5.4, 7.5], "optB88-vdW": [3.0, 6.0, 8.0], "spread": [6.5, 5.3, 4.4]}}}, "fastest_reaction_by_r²SCAN+rVV10_at_250_C": {"equation": "hexyne → C₆H₉* + H*, by C–H scission", "doubts": ["Some of these results are doubtful; see the notes after them."], "sort": "scission of one of its C–H bonds", "lengths_at_its_top_Å": {"C–H, parting": 1.68}, "bader_charge_of_the_gas's_atoms_at_its_end_e": -0.85, "barrier_eV": {"r²SCAN+rVV10": 1.2, "rev-vdW-DF2": 1.21, "optB88-vdW": 1.3, "spread": "0.10 eV (8%)"}, "top_eV": {"r²SCAN+rVV10": -0.71, "rev-vdW-DF2": -0.2, "optB88-vdW": -0.06, "spread": "0.65 eV (92%)"}, "reaction_energy_eV": {"r²SCAN+rVV10": -1.31, "rev-vdW-DF2": -0.74, "optB88-vdW": -0.63, "spread": "0.68 eV (52%)"}, "vibrations": "calculated", "log10_prefactor_per_second_at_250_C": 13.7, "notes_on_the_results": {"doubts": ["By r²SCAN+rVV10 at 250 °C its H could return within a second, so its rate holds only if that H is carried off.", "Its reaction energy is that of a lower form of the product, to which no way was calculated."]}}, "log10_rate_of_the_fastest_reaction_per_site_per_second": {"r²SCAN+rVV10": [1.2, 3.6, 5.0], "rev-vdW-DF2": [1.0, 3.1, 2.9], "optB88-vdW": [0.0, 1.9, 1.7], "spread": [1.2, 1.7, 3.3]}}, "HfO₂": {"cell": "1.19 nm², 105 atoms before the gas, 1×1 k-points and 540 eV", "whole_molecule": {"held_by": "no bond or hydrogen bond, going by distances", "shortest_distances_Å": {"its C to the face's Hf": 2.91}, "bader_charge_of_the_bound_molecule_e": 0.02, "binding_energy_eV": {"r²SCAN+rVV10": -0.95, "rev-vdW-DF2": -0.77, "optB88-vdW": -1.01, "HSE06-D3(BJ)": -1.05, "ωB97M-V": -1.04, "spread": "0.28 eV (29%)"}, "vibrations": "calculated", "desorption": {"log10_prefactor_per_second_at_250_C": 17.0, "log10_rate_constant_per_second": {"r²SCAN+rVV10": [6.9, 8.8, 10.1], "rev-vdW-DF2": [9.0, 10.6, 11.6], "optB88-vdW": [6.2, 8.3, 9.6], "HSE06-D3(BJ)": [5.7, 7.9, 9.3], "ωB97M-V": [5.9, 8.0, 9.4], "spread": [3.3, 2.7, 2.3]}}}, "fastest_reaction_by_r²SCAN+rVV10_at_250_C": {"equation": "O–H* + hexyne → O–(hexyne·H)*", "doubts": ["Some of these results are doubtful; see the notes after them."], "sort": "addition of the face's O–H across its C≡C bond", "lengths_at_its_top_Å": {"O–H, parting": 0.99, "O–H, forming": 1.73, "O–C, forming": 2.08}, "bader_charge_of_the_gas's_atoms_at_its_end_e": 0.55, "barrier_eV": {"r²SCAN+rVV10": 1.72, "rev-vdW-DF2": 1.65, "optB88-vdW": 1.7, "HSE06-D3(BJ)": 1.89, "ωB97M-V": 1.97, "spread": "0.32 eV (19%)"}, "top_eV": {"r²SCAN+rVV10": 0.77, "rev-vdW-DF2": 0.88, "optB88-vdW": 0.69, "HSE06-D3(BJ)": 0.84, "ωB97M-V": 0.93, "spread": "0.24 eV (31%)"}, "reaction_energy_eV": {"r²SCAN+rVV10": -1.93, "rev-vdW-DF2": -1.78, "optB88-vdW": -1.92, "HSE06-D3(BJ)": -2.05, "ωB97M-V": -1.83, "spread": "0.27 eV (14%)"}, "vibrations": "calculated", "log10_prefactor_per_second_at_250_C": 10.8, "notes_on_the_results": {"doubts": ["Its top is that of an earlier step, on the one way that DFT traced back from its path's start, and another way might be lower."]}}, "log10_rate_of_the_fastest_reaction_per_site_per_second": {"r²SCAN+rVV10": [-10.8, -8.9, -7.6], "rev-vdW-DF2": [-12.0, -9.9, -8.5], "optB88-vdW": [-9.8, -8.1, -6.9], "HSE06-D3(BJ)": [-11.8, -9.6, -8.2], "ωB97M-V": [-12.8, -10.4, -8.9], "spread": [3.0, 2.3, 2.0]}}}, "inhibitor_layers": {"Cu(111)": {"form": "a layer of C₆H₉ from hexyne, held by C–Cu bonds (hexyne → C₆H₉* + ½ H₂)", "molecules_in_the_cell": 4, "molecules_per_nm2": 2.7, "height_Å": 4.5, "bonds_to_the_face": {"C–Cu": {"for_each_molecule": 7.0, "mean_Å": 2.12}}, "share_of_the_face_hidden_from_above": 0.88, "widest_opening_from_above_Å": 2.2, "widest_opening_with_one_missing_Å": 3.4, "energy_of_adding_the_first_eV": {"r²SCAN+rVV10": -0.95, "rev-vdW-DF2": -0.55, "optB88-vdW": -0.5, "spread": "0.45 eV (47%)"}, "loss_by_H₂O": {"equation": "C₆H₉* + H₂O → hexyne + OH*", "doubts": ["Some of these results are doubtful; see the notes after them."], "top_eV": {"r²SCAN+rVV10": 0.21, "rev-vdW-DF2": 0.33, "optB88-vdW": 0.29, "spread": "0.12 eV (57%)"}, "reaction_energy_with_the_by_product_in_the_gas_eV": {"r²SCAN+rVV10": 0.67, "rev-vdW-DF2": 0.56, "optB88-vdW": 0.51, "spread": "0.16 eV (24%)"}, "vibrations": "calculated", "log10_rate_per_molecule_per_second": {"r²SCAN+rVV10": [-1.1, -0.1, 0.2], "rev-vdW-DF2": [-1.7, -1.1, -0.7], "optB88-vdW": [-1.3, -0.7, -0.4], "spread": [0.6, 1.0, 0.9]}, "notes_on_the_results": {"doubts": ["A stretch of its way has no located saddle, and a higher one may lie there.", "The layer is crowded, in that its weakest molecule gains 0.4 eV less than a lone one in r²SCAN+rVV10. Any one molecule's loss can relieve that, so a fast loss may only thin the layer."]}}}, "HfO₂": {"no_layer": "No layer was built, since by r²SCAN+rVV10 the whole molecule leaves within a second even at 100 °C, and no reaction that was found would leave a lasting product within an hour at 1 kPa and up to 400 °C."}}, "precursor_on_a_full_layer": {"Cu(111)": {"note": "These take the layer as given, though r²SCAN+rVV10 doesn't show it to stay at 150 °C.", "cell": "1.48 nm², with 168 atoms in the slab and its layer, 2×2 k-points and a cutoff of 540 eV", "not_searched": ["No attack on the inhibitor was searched, since none of the usual sorts suits it and this precursor.", "The clean face's reaction Hf(MeCp)₂Me(OMe) → C₁₄H₁₉HfO* + H*, by C–H scission wasn't searched here."], "whole_molecule": {"held_by": "no bond or hydrogen bond, going by distances", "shortest_distances_Å": {"its H to an inhibitor's H": 2.23}, "height_of_its_Hf_above_the_undisturbed_layer's_highest_heavy_atom_Å": 3.0, "bader_charge_of_the_bound_molecule_e": 0.0, "binding_energy_eV": {"r²SCAN+rVV10": -0.72, "rev-vdW-DF2": -0.62, "optB88-vdW": -0.91, "spread": "0.29 eV (40%)"}, "vibrations": "estimated", "desorption": {"log10_prefactor_per_second_at_250_C": 18.8, "log10_rate_constant_per_second": {"r²SCAN+rVV10": [11.5, 12.9, "at once"], "rev-vdW-DF2": [12.7, "at once", "at once"], "optB88-vdW": [9.3, 11.1, 12.3], "spread": [3.4, null, null]}}}, "fastest_reaction_by_r²SCAN+rVV10_at_250_C": {"equation": "Hf(MeCp)₂Me(OMe) → Hf(MeCp)₂(OMe)* + Me*", "doubts": ["Some of these results are doubtful; see the notes after them."], "sort": "scission of its Hf–Me bond", "lengths_at_its_top_Å": {"Hf–C, parting": 3.44}, "reaction_energy_eV": {"r²SCAN+rVV10": 0.7, "rev-vdW-DF2": 0.93, "optB88-vdW": 0.71, "spread": "0.23 eV (33%)"}, "vibrations": "estimated", "log10_prefactor_per_second_at_250_C": 11.4, "notes_on_the_results": {"doubts": ["Its saddle wasn't followed down to the reactants and the products.", "Its product has a HfC₁₃H₁₇O with no bond to the face or the layer. Whether that would stay wasn't calculated.", "The search moved inhibitors by up to 2.1 Å across the face, and the energies include that. No barrier to those moves was calculated, so the layer may block more than this shows."]}}}}, "precursor_on_a_layer_with_one_molecule_missing": {"Cu(111)": "Its search failed, or found no lasting reaction though the full layer's did, so no value is given."}, "comparison": {"about": "These are calculated steps on ideal slabs, and no forecast of whether or where a film grows, even where the methods agree. A rule that we built on such steps called 22 of 50 published cases of selective deposition rightly (44%), where always saying “no selectivity” gets 25. What follows comes from the same states as the rates above. The precursor's uptake is how often an empty site gains it for at least a second. Where the bound molecule stays that long, every collision is assumed to count, less any that a calculated saddle before that state turns back. Otherwise it's the collisions times the chance of its likeliest reaction that leaves its central atom there. It has a range where a product can fall back or carry that atom off, or where the whole molecule, if it ignored its neighbours, would fill most sites but leaves within a second, as the further step that uses that state up takes a second or no time. Where r²SCAN+rVV10 has a by-product leave within that second, its calculated exit is the further step, and gives no range. By our own criterion the inhibitor stays where a lone molecule takes the layer's form within 100 s at 100 Pa, and then can't return to the gas within a second. A form that loses an H to a metal, or an acidic one to a bare metallic nitride's N or a metal's adsorbed O (whose hop to the metal is assumed), stays instead unless it's over 0.2 eV uphill in free energy, with that H adsorbed or gone as H₂ at 0.1 Pa, and always where we lack the H's energy. The layer is then taken to be complete, unless heat removes one of its molecules, or takes one over the top of a scission on a metal (other than a β hydrogen's), within a second, which may only thin it, and the precursor then has no rate. Nor has it where a form that wouldn't last crosses such a top, or loses one of two fragments other than H, sooner than it returns to the gas. Otherwise, where no form stays the surface is taken to be clean, though a few molecules may still break there, and where only another form does, whose layer wasn't calculated, the precursor has no rate. A layer is full by our own cut-off on what a further molecule gains, and a missing molecule's site is as it was before the inhibitor came. Further bonds, cross-links and reactions of a molecule's leftover ligands are left out, and only a few sorts of loss were searched. A form that has given off a by-product is assumed not to return, though on a hydroxylated oxide it might, by taking a neighbouring OH's proton.", "the_inhibitor's_fate": {"Cu(111)": {"note": "These leave out its decomposition, which has no calculated rate.", "r²SCAN+rVV10": ["stays in another form", "stays unless it decomposes", "stays unless it decomposes"], "rev-vdW-DF2": ["stays but may not fill its layer", "stays but may not fill its layer", "stays only if its by-product can't return"], "optB88-vdW": ["stays but may not fill its layer", "stays only if its by-product can't return", "stays only if its by-product can't return"]}, "HfO₂": {"r²SCAN+rVV10": ["reacts too slowly to stay", "reacts too slowly to stay", "reacts too slowly to stay"], "rev-vdW-DF2": ["reacts too slowly to stay", "reacts too slowly to stay", "reacts too slowly to stay"], "optB88-vdW": ["reacts too slowly to stay", "reacts too slowly to stay", "reacts too slowly to stay"], "HSE06-D3(BJ)": ["reacts too slowly to stay", "reacts too slowly to stay", "reacts too slowly to stay"], "ωB97M-V": ["reacts too slowly to stay", "reacts too slowly to stay", "reacts too slowly to stay"]}}, "log10_of_the_precursor's_uptake_on_Cu(111)_over_that_on_HfO₂": {"without the inhibitor": {"r²SCAN+rVV10": ["-5.3 to 1.2", "-3.3 to 1.7", "-2.9 to 1.4"], "rev-vdW-DF2": ["-7.8 to 0.4", "-6.5 to 0.2", "-5.3 to 0.3"], "optB88-vdW": ["-10.3 to -1.0", "-9.7 to -0.9", "-6.5 to -0.9"], "spread": [5.0, 6.4, 3.6]}}, "at_250_C": {"the inhibitor": "By r²SCAN+rVV10, on Cu(111) the inhibitor stays unless it decomposes, and on HfO₂ it reacts too slowly to stay. On Cu(111) the layer's form lasts only if the H that it loses is carried off. On Cu(111) H₂O removes a better-held molecule of the layer in very roughly 10^0 s (C₆H₉* + H₂O → hexyne + OH*, +0.7 eV), which may only thin it, as it's crowded. What that leaves can differ from the calculated gap. On Cu(111) no rate is given for the layer's loss by heat.", "without the inhibitor": "By r²SCAN+rVV10, on Cu(111) the precursor is taken up by reacting (Hf(MeCp)₂Me(OMe) → C₁₄H₁₉HfO* + H*, by C–H scission), at about 10^-2 s⁻¹, or at very roughly 10^3 s⁻¹ if the product of another path (Hf(MeCp)₂Me(OMe) → Hf(MeCp)₂(OMe)* + Me*), which can fall back, is used up at once. On Cu(111) that holds only if the H that it loses doesn't return. On HfO₂ the precursor is taken up by reacting (O–H* + Hf(MeCp)₂Me(OMe) → O–Hf(MeCp)₂Me* + MeOH), at about 10^1 s⁻¹. On HfO₂ that reaction may have an easier way than the one that is given, so the rate may be too low. Its calculated uptake is left undecided between the two by all 3 methods."}}, "run_times": {"about": "Measured hours of all the calculations that this pair draws on, most of which other records share. A card is a GPU.", "programs": ["dft", "dft", "PET-MAD-S 1.6.0", "dft-python", "simple-dftd3 1.7"], "r²SCAN+rVV10": {"core_hours": 2560.15}, "rev-vdW-DF2": {"core_hours": 174.43}, "optB88-vdW": {"core_hours": 152.98}, "HSE06-D3(BJ)": {"core_hours": 12.02, "card_hours": 0.11}, "ωB97M-V": {"core_hours": 25.88, "card_hours": 0.29}, "searches, and other runs": {"core_hours": 543.87, "card_hours": 0.23}}}